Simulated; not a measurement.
{"formula": "HoPd2Ge2", "space_group": "I4/mmm", "property": "electron–phonon coupling and superconductivity", "method": {"name": "Harmonic phonons and their coupling to the electrons by linear response in r²SCAN, without spin–orbit coupling, and then the isotropic Eliashberg equations, with an assumed μ* of 0.13, the conventional value (arXiv:cond-mat/9604124), which we take at the phonons' root mean square energy", "program": "our DFT code", "known_error": "In our tests on 39 superconductors it gave 0.3 to 5.5 times the measured transition temperature, and typically 1.3 times, on 20 its λ was typically 1.5 times the value inferred from experiment, and a few metals that hardly superconduct, or don't, got transitions of up to 12 K, but no crystal in those tests has 4f moments."}, "notes": ["The mesh of phonons stands for a supercell 12 Å wide. The electrons' smearing of 0.4 eV, with which the phonons were calculated, can hide a weak charge-density wave. For the sums over the Fermi surface, the phonons and their coupling were interpolated onto a much denser mesh.", "Spin fluctuations are left out, and if they are strong here they would lower the transition, or remove it. The 4f moments of Ho, which would break the pairs and could remove any transition, are left out.", "Our own script gets the gap at 0 K, which is Δ and not 2Δ, from the isotropic transition by Mitrović's fit, the coherence length from that gap, and the penetration depth from λ and the plasma energy, as means over directions for a crystal without defects.", "The remaining notes are on the crystal's structure and ground state.", "Ho is calculated as trivalent, with its 4f electrons held in the core, so their moment and levels are left out. Its PAW file is pslibrary's, regenerated with an added f projector that was set by agreement with VASP."], "caution": "Some of these results are doubtful; see the notes after them.", "values": {"electron_phonon_coupling_lambda": 0.55, "lambda_by_the_element_that_moves": {"Ho": 0.13, "Pd": 0.25, "Ge": 0.17}, "three_lowest_branches_share_of_lambda_percent": 44, "most_strongly_coupled_share_of_the_zone_that_gives_half_of_lambda_percent": 42, "superconducting_temperature_without_4f_moments_K": 1.1, "superconducting_temperature_at_other_mu_star_without_4f_moments_K": {"0.10": 1.8, "0.16": 0.66}, "superconducting_temperature_anisotropic_without_4f_moments_K": 1.2, "superconducting_temperature_by_mcmillans_formula_without_4f_moments_K": 1.3, "superconducting_temperature_by_allen_and_dynes_formula_without_4f_moments_K": 1.3, "superconducting_gap_without_4f_moments_meV": 0.17, "gap_spread_without_4f_moments_percent": 48, "london_penetration_depth_without_4f_moments_nm": 44, "coherence_length_without_4f_moments_nm": 540, "sommerfeld_coefficient_with_phonon_enhancement_mJ_per_K2_per_mol_of_formula_units": 8.0, "states_of_both_spins_at_fermi_level_per_eV_per_atom": 0.44, "plasma_energy_eV": 5.5, "root_mean_square_fermi_speed_1e6_m_per_s": 0.69, "coupling_weighted_logarithmic_mean_phonon_energy_meV": 10, "coupling_weighted_root_mean_square_phonon_energy_meV": 14, "lambda_times_mean_square_phonon_energy_meV2": 100, "phonon_energy_below_which_half_of_lambda_lies_meV": 9.5, "highest_phonon_energy_meV": 35}, "structure": {"cell": {"a": 4.211, "c": 10.149}, "sites": [["Ho", "2a", 0, 0, 0], ["Pd", "4d", 0, 0.5, 0.25], ["Ge", "4e", 0, 0, 0.3816]], "relaxed_in": "r²SCAN", "starting_structure": "a measured one from the Crystallography Open Database"}, "ground_state": {"method": "r²SCAN", "program": "our DFT code", "energy_above_hull_meV_per_atom": 0, "magnetic_order_without_4f_moments": "none"}, "notes_on_the_results": {"notes": ["The anisotropic transition temperature is from equations that let the gap vary over the Fermi surface, and follow the density of states away from the Fermi level. At a quarter of that temperature, the middle 90% of the states at the Fermi level have gaps of 0.14 to 0.23 meV, a spread of 48% of their mean.", "With an eighth of the points on the mesh for the Fermi surface, λ comes out within 1%, and the transition within 0.1 K. The full mesh's density of states is within 3% of the converged one. The phonons' own mesh wasn't refined. At q = (0.5, 0, 0.5) in the reciprocal axes of the cell that is given, where a distortion would double the primitive cell, the phonons are merely interpolated, so an instability there could be missed."]}, "run_times": {"this_property": ["Our DFT code, r²SCAN single point, 2 runs (5 atoms): 6 s (128 k-points) and 12 s (972 k-points) on 4 vCPUs (Intel Xeon).", "Our DFT code, r²SCAN relaxation (5 atoms, 400 k-points, 2 steps): 13 s on 4 vCPUs (Intel Xeon).", "Our DFT code, r²SCAN DFPT electron–phonon coupling with its ground state, Boltzmann resistivity and Eliashberg equations (5 atoms, 432 k-points, 16-point q-mesh, 8,192-point fine k- and q-mesh): 81 min on 16 vCPUs (Intel Xeon).", "Together these used 22 vCPU-hours."]}}